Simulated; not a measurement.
{"formula": "WFeAl", "space_group": "I4mm", "property": "plasma frequency and Fermi velocity", "method": {"name": "r²SCAN", "program": "The DFT code and BoltzTraP2 26.3.1", "known_error": "In our tests on 28 metals, its plasma frequencies missed the measured ones by 13% in the median and were mostly too high, most of all in the magnets Fe and FeSn, at 1.7 and 2.6 times the measured."}, "notes": ["BoltzTraP2 interpolated the bands from 434 irreducible k-points. The sums over the Fermi surface are at 300 K, without spin–orbit coupling, averaged over magnetic domains. The plasma frequency is Drude's, unscreened. All electrons are taken to have one mean free path λ, which isn't calculated. Correlations that make electrons heavier are left out.", "These are the figures of the magnetic order that is given, and can change much with that order.", "The remaining notes are on the crystal's structure and ground state.", "r²SCAN puts the magnetic metals Cr, Fe and Co too low in energy beside many of their compounds, so one that has been made can seem unstable, most of all where that element is among its competing phases.", "r²SCAN can give a metal moments that are too large, or that the real one lacks, and can choose the wrong order."], "values": {"plasma_frequency_eV": 4.04, "rms_fermi_velocity_1e5_m_per_s": 4.41, "resistivity_times_mean_free_path_1e-16_ohm_m2": 13.6, "lowest_plasma_frequency_eV": 3.14, "highest_plasma_frequency_eV": 4.43, "resistivity_times_mean_free_path_along_best_axis_1e-16_ohm_m2": 11.1, "resistivity_times_mean_free_path_along_worst_axis_1e-16_ohm_m2": 24.1}, "structure": {"cell": {"a": 2.873, "c": 9.778}, "sites": [["W", "2a", 0, 0, 0], ["Fe", "2a", 0, 0, 0.3412], ["Al", "2a", 0, 0, 0.6908]], "relaxed_in": "r²SCAN", "starting_structure": "a calculated one from the Alexandria database"}, "ground_state": {"method": "r²SCAN", "program": "dft", "energy_above_hull_meV_per_atom": 117, "magnetic_order": "antiferromagnetic"}, "notes_on_the_results": {"notes": ["The plasma frequency is 4.43 eV in the ab plane and 3.14 along c, with a root mean square of 4.04. On their own k-mesh, these sums have 0.43 states per eV and atom at the Fermi level.", "The resistivity times λ is 11.1 × 10⁻¹⁶ Ω m² in the ab plane and 24.1 along c, with a harmonic mean of 13.6."]}, "run_times": {"this_property": ["r²SCAN single point with band energies, 3 runs (6 atoms, 1,050 k-points, spin-polarised): from 11 s (bands at 161 k-points) to 23 s (bands at 320 k-points) on 16 vCPUs, summing to 52 s.", "BoltzTraP2, band interpolation and Boltzmann transport, 2 runs (6 atoms, 6 bands): 6 s (161 irreducible k-points) and 7 s (434 irreducible k-points) on 4 vCPUs (AMD EPYC).", "Together these used 15 vCPU-minutes."]}}